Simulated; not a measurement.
{"formula": "LaMg8Zn4", "space_group": "I4/mmm", "property": "Bader charges", "method": {"name": "r²SCAN, with Bader's analysis of the density", "program": "our DFT code", "known_error": "In our tests on over 100 crystals, our DFT code's and VASP's mean charges of an element differed by 0.01 e in the median, and by about 0.3 e at most, in perchlorates, where our DFT code's match a calculation with all the electrons."}, "notes": ["A Bader charge is not an oxidation state: in a salt it's usually smaller, and in an alloy it also counts how the atoms share the space.", "Our own script averages the atoms' charges, and gives any maximum of the density on a bond between two like atoms of a non-metal or metalloid to those atoms.", "Electrons between the atoms, as in an electride, count as an atom's unless the density has a maximum there."], "caution": "Some of these results are doubtful; see the notes after them.", "structure": {"cell": {"a": 9.772, "c": 5.535}, "sites": [["La", "2a", 0, 0, 0], ["Mg", "8i", 0.3478, 0, 0], ["Mg", "8j", 0.2835, 0.5, 0], ["Zn", "8f", 0.25, 0.25, 0.25]], "relaxed_in": "r²SCAN", "starting_structure": "a calculated one from the Alexandria database"}, "values": {"mean_charges_e": {"La": 1.01, "Mg": null, "Zn": -2.41}, "mean_basin_volumes_Å3": {"La": 27.9, "Mg": 9.9, "Zn": 37.0}, "electrons_outside_the_atoms_per_formula_unit": null}, "ground_state": {"method": "r²SCAN", "program": "our DFT code", "energy_above_hull_meV_per_atom": 0, "magnetic_order": "none"}, "notes_on_the_results": {"notes": ["The density has maxima away from the nuclei, whose 0.87 electrons per formula unit belong to no atom.", "Some are so faint that a small change of the density could remove them. Mg has +1.19 e with them and about +1.08 without, so its charge is not settled.", "The basins leave out 3% of the cell, where the density is under 0.001 electrons per bohr³ or belongs to no atom."]}, "run_times": {"this_property": ["Our DFT code, r²SCAN single point with Bader charges (13 atoms, 360 k-points): 44 s on 4 vCPUs (AMD EPYC)."]}}